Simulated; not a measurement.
{"formula": "Li3OsO4", "space_group": "P2/c", "property": "magnetic ground state among collinear orders", "method": {"name": "r²SCAN", "program": "dft", "known_error": "On insulators without a U in our tests, it told rightly whether a magnet has a net moment or is an antiferromagnet in 124 of 135, missed measured ordered moments by 0.4 μB on average, and gave an order to 9 of 22 that really have none. Its competing phases and elements may have used any of our builds. Put on one zero, their energies agreed within 0.13 meV per atom in nine of ten, but about one magnetic run in fifty ended in another state."}, "notes": ["The moments are spins alone, and a site's is that within a sphere whose radius is about 0.4 of its atom's shortest bond. That holds only a third to three quarters of a 4d or 5d ion's spin.", "A label such as O1 counts that element's sites, in the structure's order.", "The values with spin–orbit coupling rest on a further run, with no atom moved and the spins started along c. All the others leave it out.", "With spin–orbit coupling a gap in r²SCAN is usually too narrow, so it needn't be nearer the real one than the gap without.", "The magnetic orders were compared without spin–orbit coupling, which is strong on Os, and can change which is lowest."], "caution": "Some of these results are doubtful; see the notes after them.", "structure": {"cell": {"a": 5.088, "b": 5.909, "c": 5.105, "beta": 109.88}, "sites": [["Li", "2e", 0, 0.0949, 0.25], ["Li", "2e", 0, 0.6392, 0.25], ["Li", "2f", 0.5, 0.8834, 0.25], ["Os", "2f", 0.5, 0.3575, 0.25], ["O", "4g", 0.2575, 0.1376, 0.0186], ["O", "4g", 0.2742, 0.39, 0.4963]], "relaxed_in": "r²SCAN", "starting_structure": "a calculated one from the Open Quantum Materials Database"}, "values": {"magnetic_order": "antiferromagnetic", "kind_of_order_is_decided_in_this_method": true, "net_moment_μB_per_formula_unit": 0.0, "site_moments_μB": {"Os": [1.24, -1.24], "O1": [0.22, -0.22], "O2": [0.06, -0.06]}, "with_spin_orbit": {"sizes_of_spin_moments_μB": {"Os": 1.2, "O": {"from": 0.05, "to": 0.21}}}, "without_it_on_the_same_k_points": {"sizes_of_spin_moments_μB": {"Os": 1.24, "O": {"from": 0.06, "to": 0.22}}}, "list_of_orders": [{"order": "the ground state's order (spins opposed in all of the Os–Os pairs at 3.05 Å, all at 4.93 Å and half at 5.09 Å)", "energy_meV_per_magnetic_atom": -38}, {"order": "spins opposed in all of the Os–Os pairs at 3.05 Å, none at 4.93 Å and half at 5.09 Å", "energy_meV_per_magnetic_atom": -36}, {"order": "spins opposed in all of the Os–Os pairs at 3.05 Å, all at 4.93 Å and none at 5.09 Å", "energy_meV_per_magnetic_atom": -36}, {"order": "spins opposed in all of the Os–Os pairs at 3.05 Å, none at 4.93 Å and none at 5.09 Å", "energy_meV_per_magnetic_atom": -31}, {"order": "parallel spins", "energy_meV_per_magnetic_atom": 0}]}, "ground_state": {"method": "r²SCAN", "program": "dft", "energy_above_hull_meV_per_atom": 9}, "notes_on_the_results": {"notes": ["By their coarse meshes of k-points, the list's energies can be several meV off.", "The crystal lies 9 meV per atom above another structure of this formula, one from our own calculations in space group P-1.", "Spins are opposed in all of the Os–Os pairs at 3.06 Å. The spins form alternating (1 0 −2) layers, 2.5 Å apart.", "This is the lowest state found from 13 collinear starts. The list's distances and energies, per Os, are from rougher runs with fewer k-points, on the structure relaxed from parallel spins. With the two compared states relaxed and with the full k-points, this state lies 40 meV per Os below parallel spins. The list leaves out further states, from −27 up.", "Without a U, the gap in r²SCAN of a compound with moments on an open d shell can be several times too narrow."]}}